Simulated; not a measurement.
{"formula": "Sc2MgRu", "space_group": "P4/mmm", "property": "orbital make-up of the electronic states", "method": {"name": "r²SCAN, with Löwdin's projections of the states", "program": "our DFT code", "known_error": "In our tests on 61 crystals, our DFT code and VASP agreed within 0.05 eV on a centre and 1 point on a share nine times in ten, but another choice of orbitals often changes a share by 10 to 60% of itself, and typically moves a centre by 0.1 eV, or by 0.3 for an early metal's d and 0.7 for a metal's p."}, "notes": ["Our DFT code projects the states on free atoms' orbitals, made orthogonal by Löwdin's method, and our own script averages over energy, so counts and shares are approximate.", "A shell's centre is the mean energy of the middle 80% of its filled states, over all its element's atoms, and its marks are the means around their 10% and 90% points. Its count includes its share of the bonds, so a formally empty shell has one too.", "Energies are from the Fermi level, and states are counted down to −12 eV, or −17 for Sc 3d. A shell may have gaps between its marks, so its centre is a mean and needn't be a level. Weight in a distant band can pull a mark far out, and the centre too.", "Densities of states are of both spins, and are converged to about 5%, except beside narrow peaks and in dips. Those at the Fermi level are averaged over about 0.1 eV, so beside a steep edge they take in its tail.", "The rest of the states lies in shells that aren't named, such as most elements' outer s, or in no orbital, as between the atoms. Most metals' empty p shells aren't projected on, so their neighbours' counts and shares take in part of that weight.", "The d shell of Sc is wide enough to take in part of the neighbours' states, so its weight in the filled states and at the Fermi level can be too high."], "structure": {"cell": {"a": 3.245, "c": 7.689}, "sites": [["Sc", "2g", 0, 0, 0.3028], ["Mg", "1c", 0.5, 0.5, 0], ["Ru", "1d", 0.5, 0.5, 0.5]], "relaxed_in": "r²SCAN", "starting_structure": "a calculated one from the Open Quantum Materials Database"}, "values": {"filled_shells": {"Sc 3d": {"electrons_per_atom": 1.9, "centre_eV": -1.8, "lower_mark_eV": -3.3, "upper_mark_eV": -0.4}, "Ru 4d": {"electrons_per_atom": 7.5, "centre_eV": -2.26, "lower_mark_eV": -3.3, "upper_mark_eV": -1.3}}, "states_at_the_fermi_level_per_eV_per_atom": 0.41, "mean_states_per_eV_per_atom_in_ranges_from_the_fermi_level": {"−1.5 to 0 eV": 0.64, "−0.3 to 0 eV": 0.43, "0 to 0.3 eV": 0.47, "0 to 1.5 eV": 0.8}, "shares_at_the_fermi_level_percent": {"Sc 3d": 47, "Ru 4d": 14, "the rest": 39}, "states_at_the_fermi_level_per_eV_per_atom_of_its_element": {"Sc 3d": 0.38, "Ru 4d": 0.23}}, "ground_state": {"method": "r²SCAN", "program": "our DFT code", "energy_above_hull_meV_per_atom": 0, "magnetic_order": "none"}, "notes_on_the_results": {"notes": ["Within 1.5 eV of the Fermi level the density of states, per eV and atom and averaged over about 0.1 eV, is highest (1.65) at +1.45 eV. Within 1.5 eV of the Fermi level it is lowest (0.41) at the Fermi level."]}, "run_times": {"this_property": ["Our DFT code, r²SCAN single point with density of states (4 atoms, 605 k-points, 3,600-point k-mesh for the density of states): 18 s on 4 vCPUs (AMD EPYC)."]}}